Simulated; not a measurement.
{"formula": "Na2Cu2TeSe", "space_group": "P-6m2", "property": "spin–orbit splittings at the band edges", "method": {"name": "r²SCAN with spin–orbit coupling", "program": "dft", "known_error": "In our tests on 11 semiconductors with no atom heavier than tellurium, r²SCAN's split-off energies were typically 5% under the measured ones (in Carrier and Wei, arXiv:cond-mat/0403409), while its gaps are usually too narrow, and its spin splittings have had only one test against measurement (Sakano et al., arXiv:1205.3005)."}, "notes": ["The bands, and so the gap, were made self-consistent with spin–orbit coupling, with no atom moved.", "The remaining notes are on the crystal's structure and ground state.", "r²SCAN puts Cu's and Ag's filled d levels too high, so such a compound's gap is typically 0.6 to 1.1 eV too narrow, and can close."], "values": {"r²SCAN_gap_without_the_coupling_eV": 0.1, "r²SCAN_gap_with_the_coupling_eV": 0.0}, "structure": {"cell": {"a": 4.261, "c": 8.367}, "sites": [["Na", "2g", 0, 0, 0.2383], ["Cu", "1c", "1/3", "2/3", 0], ["Cu", "1f", "2/3", "1/3", 0.5], ["Te", "1d", "1/3", "2/3", 0.5], ["Se", "1e", "2/3", "1/3", 0]], "relaxed_in": "r²SCAN", "starting_structure": "a calculated one from the Open Quantum Materials Database"}, "ground_state": {"method": "r²SCAN", "program": "dft", "energy_above_hull_meV_per_atom": 47, "magnetic_order": "none"}, "notes_on_the_results": {"notes": ["With the coupling any gap is under 0.05 eV in this functional, so there are no band edges to tell of.", "HSE06 with the coupling keeps a gap, of 0.52 eV."]}, "run_times": {"this_property": ["r²SCAN+SOC single point with band energies (6 atoms, 256 k-points, with a search for the band edges over many further k-points): 13 s on 16 vCPUs (AMD EPYC)."]}}